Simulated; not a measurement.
{"series": "CH3OH* → CH3* + OH* on Mo(110)", "what_changes": "the layer that covers the face", "about": "These values are gathered from the members' own records, and the series may have further members that aren't given here. A pair of members is compared in the methods that have both. The methods disagree on it if two put it in opposite orders, each by more than any stated margin, and it's otherwise too close to tell if one is within that margin. Signs are counted likewise. A percentage is null where the mean size is within the margin. Agreement between methods doesn't show that they're right.", "quantities": [{"quantity": "the top above the free molecule, in eV", "methods_and_checks": ["Plane-wave PAW DFT. rev-vdW-DF2 made the structures and vibrations, from starts that learned potentials proposed, and r²SCAN+rVV10, optB88-vdW and RPBE are single points on those structures. optB88-vdW is close kin to rev-vdW-DF2, so their agreement shows little. RPBE has no dispersion, so it binds large fragments too weakly, to the slab and to each other. A star marks what is adsorbed. Energies are electronic, with no zero-point energy unless they say so. PET-MAD ran with D3 dispersion. A covered cell keeps its whole layer, and no barrier to getting through that is counted. Against 15 barriers of small molecules on Ru, Rh, Ir and NiAl, derived from measurements (three are those of functionals that match molecular beams, one of them RPBE), the mean absolute error was 0.41 eV (46% of the mean size) in rev-vdW-DF2, 0.50 (55%) in r²SCAN+rVV10, 0.35 (39%) in optB88-vdW and 0.16 (18%) in RPBE. On average rev-vdW-DF2 put the 7 from the gas 0.56 eV (77%) too low, the 5 splittings on the surface 0.29 eV (31%) too low and the 3 recombinations 0.28 eV (22%) too high. In rev-vdW-DF2, 29 differences between them of over 0.2 eV (0.87 on average) were 58% off, and 86% had the right sign. So rev-vdW-DF2 missed our pass mark (0.2 eV and 25%, with differences under 50% off and 85% right in sign). RPBE met it. Trends between faces are barely tested. No measured case had a halogen, a precursor or a large ligand, or was on Mo or a silicide. That check is of clean faces. Among spectators only two values were checked, water's binding among O on Ru and CO's barrier to burning among O on Rh (with 0.44 of a layer, against the measured 0.5), and the mean absolute error was 0.18 eV (20% of the mean size) in rev-vdW-DF2, 0.33 (37%) in r²SCAN+rVV10, 0.18 (21%) in optB88-vdW and 0.27 (30%) in RPBE. These are too few for a pass."], "members": [{"member": "none", "rev-vdW-DF2": 0.19, "r²SCAN+rVV10": 0.19, "optB88-vdW": 0.15, "RPBE": 0.98}, {"member": "PhMe*, 2 in the cell, or 1.1 a nm² (PhMe is toluene, C7H8)", "note": "Its own record lists doubts.", "rev-vdW-DF2": 0.18, "r²SCAN+rVV10": 0.05, "optB88-vdW": 0.1, "RPBE": 0.82}, {"member": "C6H6*, 3 in the cell, or 1.7 a nm² (C6H6 is benzene, C6H6)", "note": "Its own record lists doubts.", "r²SCAN+rVV10": 0.1, "optB88-vdW": 0.13, "RPBE": 0.99}, {"member": "PhEt*, 3 in the cell, or 1.7 a nm² (PhEt is ethylbenzene, C8H10)", "note": "Its own record lists doubts.", "rev-vdW-DF2": 0.41, "r²SCAN+rVV10": 0.33, "optB88-vdW": 0.31, "RPBE": 1.22}, {"member": "CH2CHCHCH2*, 2 in the cell, or 1.8 a nm²", "note": "Its own record lists doubts. ", "rev-vdW-DF2": 0.27, "r²SCAN+rVV10": 0.15, "optB88-vdW": 0.18, "RPBE": 0.96}, {"member": "(Cp)*, 4 in the cell, or 2.3 a nm² (Cp is cyclopentadienyl, C5H5)", "note": "Its own record lists doubts.", "rev-vdW-DF2": 0.25, "r²SCAN+rVV10": 0.14, "optB88-vdW": 0.12, "RPBE": 1.07}, {"member": "(EtCp)*, 4 in the cell, or 2.3 a nm² (EtCp is ethylcyclopentadienyl, C7H9)", "rev-vdW-DF2": 0.64, "r²SCAN+rVV10": 0.49, "optB88-vdW": 0.47, "RPBE": 1.62}, {"member": "CH2CHCH2*, 3 in the cell, or 2.7 a nm²", "note": "On the lowest proposed path DFT couldn't converge this step's saddle, so the barrier is only an estimate, which may be too high or too low. Its own record lists doubts.", "rev-vdW-DF2": 0.26, "r²SCAN+rVV10": 0.02, "optB88-vdW": 0.12, "RPBE": 0.93}, {"member": "(CH3)3CN*, 5 in the cell, or 2.9 a nm²", "note": "Its own record lists doubts.", "rev-vdW-DF2": 0.72, "r²SCAN+rVV10": 0.54, "optB88-vdW": 0.57, "RPBE": 1.68}, {"member": "PF3*, 4 in the cell, or 3.6 a nm²", "note": "Its own record lists doubts.", "rev-vdW-DF2": -0.07, "r²SCAN+rVV10": -0.16, "optB88-vdW": -0.18, "RPBE": 0.76}, {"member": "N(CH3)2*, 5 in the cell, or 4.5 a nm²", "note": "On the lowest proposed path DFT couldn't converge this step's saddle, so the barrier is only an estimate, which may be too high or too low. Its own record lists doubts. ", "r²SCAN+rVV10": 0.34, "optB88-vdW": 0.43, "RPBE": 1.62}, {"member": "Cl*, 6 in the cell, or 5.3 a nm²", "note": "Its own record lists doubts.", "rev-vdW-DF2": 0.61, "r²SCAN+rVV10": 0.44, "optB88-vdW": 0.49, "RPBE": 1.44}, {"member": "Br*, 7 in the cell, or 6.2 a nm²", "note": "Its own record lists doubts.", "rev-vdW-DF2": 0.63, "r²SCAN+rVV10": 0.47, "optB88-vdW": 0.49, "RPBE": 1.52}, {"member": "I*, 7 in the cell, or 6.2 a nm²", "note": "On the lowest proposed path DFT couldn't converge this step's saddle, so the barrier is only an estimate, which may be too high or too low.", "rev-vdW-DF2": 0.59, "r²SCAN+rVV10": 0.46, "optB88-vdW": 0.49, "RPBE": 1.46}, {"member": "CO*, 8 in the cell, or 7.1 a nm²", "note": "Its own record lists doubts.", "rev-vdW-DF2": 0.08, "r²SCAN+rVV10": -0.09, "optB88-vdW": -0.08, "RPBE": 1.08}, {"member": "F*, 8 in the cell, or 7.1 a nm²", "note": "Its own record lists doubts. ", "rev-vdW-DF2": 0.43, "r²SCAN+rVV10": 0.23, "optB88-vdW": 0.35, "RPBE": 1.22}, {"member": "O*, 9 in the cell, or 8.0 a nm²", "note": "Its own record lists doubts.", "rev-vdW-DF2": 0.26, "r²SCAN+rVV10": 0.08, "optB88-vdW": 0.16, "RPBE": 0.97}, {"member": "Cl*, 10 in the cell, or 8.9 a nm²", "note": "Its own record lists doubts. ", "rev-vdW-DF2": 1.4, "r²SCAN+rVV10": 1.25, "optB88-vdW": 1.34, "RPBE": 2.43}, {"member": "F*, 12 in the cell, or 10.7 a nm²", "note": "Its own record lists doubts. ", "r²SCAN+rVV10": -0.24, "optB88-vdW": 0.11, "RPBE": 1.27}, {"member": "O*, 12 in the cell, or 10.7 a nm²", "note": "Its own record lists doubts. ", "rev-vdW-DF2": 0.31, "r²SCAN+rVV10": 0.17, "RPBE": 1.15}, {"member": "CO*, 14 in the cell, or 12.5 a nm²", "rev-vdW-DF2": 0.77, "r²SCAN+rVV10": 0.33, "optB88-vdW": 0.87, "RPBE": 2.53}]}]}